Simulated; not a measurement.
{"formula": "Hg3SeS2", "space_group": "Cc", "property": "Raman spectrum", "method": {"name": "harmonic modes at Γ, from force constants by displacements in r²SCAN+rVV10", "program": "The DFT code, with our own scripts for the modes and their symmetries", "known_error": "In our tests on 8 metals, half of 23 measured Raman lines were met within 2.1%, but three were 13 to 15% off."}, "notes": ["Only a few kinds of bond are examined in naming a mode's motion, so it may also stretch others.", "The lines' areas aren't calculated.", "The k-points can move a metal's low modes far: in our tests a denser mesh raised one by half in one metal, and made a large imaginary one real in another.", "The values leave out spin–orbit coupling."], "caution": "Some of these results are doubtful; see the notes after them.", "values": {"lines_allowed_by_symmetry": 33, "strongest_line_cm-1": null, "strongest_line_percent_of_area": null, "strongest_line_efficiency_1e-9_per_cm_per_sr": null, "total_efficiency_1e-9_per_cm_per_sr": null, "lines": [{"frequency_cm-1": 16, "symmetry": "A″", "kinetic_energy_and_motion": "Hg 87%"}, {"frequency_cm-1": 17, "symmetry": "A′", "kinetic_energy_and_motion": "Hg 88%"}, {"frequency_cm-1": 18, "symmetry": "A″", "kinetic_energy_and_motion": "Hg 90%"}, {"frequency_cm-1": 18, "symmetry": "A′", "kinetic_energy_and_motion": "Hg 92%"}, {"frequency_cm-1": 22, "symmetry": "A″", "kinetic_energy_and_motion": "Hg 92%"}, {"frequency_cm-1": 22, "symmetry": "A′", "kinetic_energy_and_motion": "Hg 92%"}, {"frequency_cm-1": 30, "symmetry": "A′", "kinetic_energy_and_motion": "Hg 94%"}, {"frequency_cm-1": 31, "symmetry": "A″", "kinetic_energy_and_motion": "Hg 93%"}, {"frequency_cm-1": 31, "symmetry": "A′", "kinetic_energy_and_motion": "Hg 93%"}, {"frequency_cm-1": 32, "symmetry": "A″", "kinetic_energy_and_motion": "Hg 94%"}, {"frequency_cm-1": 88, "symmetry": "A″", "kinetic_energy_and_motion": "Hg 99%"}, {"frequency_cm-1": 88, "symmetry": "A′", "kinetic_energy_and_motion": "Hg 99%"}, {"frequency_cm-1": 89, "symmetry": "A″", "kinetic_energy_and_motion": "Hg 97%"}, {"frequency_cm-1": 91, "symmetry": "A″", "kinetic_energy_and_motion": "Hg 99%"}, {"frequency_cm-1": 92, "symmetry": "A′", "kinetic_energy_and_motion": "Hg 99%"}, {"frequency_cm-1": 135, "symmetry": "A′", "kinetic_energy_and_motion": "Se 65%, Hg 21%; stretches Hg–Se"}, {"frequency_cm-1": 137, "symmetry": "A′", "kinetic_energy_and_motion": "Se 62%, Hg 20%, S 18%; stretches Hg–Se"}, {"frequency_cm-1": 137, "symmetry": "A″", "kinetic_energy_and_motion": "Se 63%, Hg 20%, S 17%; stretches Hg–Se"}, {"frequency_cm-1": 158, "symmetry": "A″", "kinetic_energy_and_motion": "Se 83%; stretches Hg–Se"}, {"frequency_cm-1": 162, "symmetry": "A′", "kinetic_energy_and_motion": "Se 82%; stretches Hg–Se"}, {"frequency_cm-1": 170, "symmetry": "A″", "kinetic_energy_and_motion": "Se 87%; stretches Hg–Se"}, {"frequency_cm-1": 207, "symmetry": "A′", "kinetic_energy_and_motion": "S 76%, Se 17%; stretches Hg–S"}, {"frequency_cm-1": 216, "symmetry": "A″", "kinetic_energy_and_motion": "S 74%, Se 21%; stretches Hg–S"}, {"frequency_cm-1": 221, "symmetry": "A′", "kinetic_energy_and_motion": "S 75%, Se 19%; stretches Hg–S"}, {"frequency_cm-1": 234, "symmetry": "A″", "kinetic_energy_and_motion": "S 90%; stretches Hg–S"}, {"frequency_cm-1": 238, "symmetry": "A′", "kinetic_energy_and_motion": "S 90%; stretches Hg–S"}, {"frequency_cm-1": 249, "symmetry": "A′", "kinetic_energy_and_motion": "S 93%; stretches Hg–S"}, {"frequency_cm-1": 250, "symmetry": "A″", "kinetic_energy_and_motion": "S 95%; stretches Hg–S"}, {"frequency_cm-1": 264, "symmetry": "A′", "kinetic_energy_and_motion": "S 96%; stretches Hg–S"}, {"frequency_cm-1": 267, "symmetry": "A″", "kinetic_energy_and_motion": "S 95%; stretches Hg–S"}, {"frequency_cm-1": 268, "symmetry": "A′", "kinetic_energy_and_motion": "S 95%; stretches Hg–S"}, {"frequency_cm-1": 274, "symmetry": "A″", "kinetic_energy_and_motion": "S 96%; stretches Hg–S"}, {"frequency_cm-1": 279, "symmetry": "A″", "kinetic_energy_and_motion": "S 97%; stretches Hg–S"}], "optical_modes_by_where_symmetry_allows_them": {"Raman and infrared": "16A′ + 17A″"}}, "structure": {"cell": {"a": 7.319, "b": 12.686, "c": 7.314, "beta": 109.46}, "sites": [["Hg", "4a", 0, 0.0821, 0], ["Hg", "4a", 0.0131, 0.2441, 0.5035], ["Hg", "4a", 0.0138, 0.4093, 0.0145], ["Se", "4a", 0.3844, 0.0843, 0.1299], ["S", "4a", 0.3835, 0.2535, 0.632], ["S", "4a", 0.3836, 0.4171, 0.1302]], "relaxed_in": "r²SCAN+rVV10", "starting_structure": "a calculated one from the Alexandria database"}, "ground_state": {"method": "r²SCAN+rVV10", "program": "dft", "energy_above_hull_meV_per_atom": 38, "magnetic_order": "none"}, "notes_on_the_results": {"notes": ["In r²SCAN+rVV10 the crystal has no gap, so any laser would be in resonance.", "The lowest frequency is too near zero to tell whether the crystal would distort, since for such a vibration a real one under 20 cm⁻¹ can't be told from an imaginary one.", "Its harmonic spectrum, by frozen waves, leaves it unsettled whether any mode is imaginary.", "The remaining notes are on the crystal's structure and ground state.", "The ground state's bands, in r²SCAN+rVV10, touch or overlap only slightly, and that functional can close a real gap."]}, "run_times": {"this_property": ["r²SCAN+rVV10 finite-difference Γ-point phonons with their ground state (12 atoms, 288 k-points): 31 min on 16 vCPUs (Intel Xeon)."]}}